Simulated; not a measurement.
{"formula": "MgBr2", "space_group": "P-3m1", "property": "relaxed structure and ground state", "method": {"name": "HSEsol", "program": "dft", "in_general": "The crystal is relaxed with density functional theory in a plane-wave PAW code, using HSEsol, a hybrid of PBEsol with a quarter of exact exchange at short range, with spin. DFT starts from a learned potential's guess (PET-MAD or PET-OMat) where that lies near the starting structure, and from the starting structure too where the guess goes far. A few collinear magnetic orders are tried wherever a moment survives, and the relaxation keeps the starting symmetry unless such an order lowers it. All this is at 0 K, for perfectly ordered crystals, without zero-point energy, spin–orbit coupling, a Hubbard U or long-range dispersion forces. Here r²SCAN relaxes each crystal first and searches its magnetic orders. HSEsol then relaxes it again on a coarser k-mesh, and its energy is corrected to the usual mesh by the change that r²SCAN shows between the two. In HSE06, where we tested it, that leaves an error of about 2 meV per atom in an insulator, and up to 20 in a metal. Where both functionals give a crystal no moments and a gap of over 0.15 eV, and r²SCAN shows that the coarser mesh displaces its structure, that is corrected in the same way.", "caveats": ["HSEsol keeps HSE06's screening length, which HSE06's authors chose partly by its agreement with 13 solids' measured band gaps, and this crystal may have been among them."]}, "values": {"volume_Å3_per_atom": 27.78, "density_g_per_cm3": 3.67, "formation_energy_eV_per_atom": -1.675, "band_gap_eV": 5.71, "least_direct_gap_eV": 5.71, "magnetic_order": "none"}, "structure": {"cell": {"a": 3.82, "c": 6.596}, "sites": [["Mg", "1a", 0, 0, 0], ["Br", "2d", "1/3", "2/3", 0.2252]], "relaxed_in": "HSEsol", "starting_structure": "a calculated one from the Materials Project", "before_relaxation": {"space_group": "P-3m1", "cell": {"a": 3.857, "c": 6.402}, "sites": [["Mg", "1a", 0, 0, 0], ["Br", "2d", "1/3", "2/3", 0.2335]]}}, "measured": ["Measured at an unlisted temperature: a = 3.810 Å and c = 6.260 Å (Wyckoff, Crystal Structures, volume 1, 1963; COD 9009107). The relaxed volume is 5.9% larger. Only the cell is compared, since that entry's coordinates are uncertain."], "notes_on_the_results": {"notes": ["Relaxed MgBr₂: space group P-3m1, 3 atoms in the primitive cell, 27.78 Å³ per atom, 3.67 g/cm³", "Neighbours: Mg has 6 Br at 2.66 Å [MgBr₆ octahedron]. Br has 3 Mg at 2.66 Å. The shortest Mg–Mg distance is 3.82 Å.", "The strongest bonds, judged by their lengths, form layers, and the shortest contact between those is Br–Br at 4.24 Å.", "Formation energy: −1.675 eV per atom, from hcp Mg (space group P6_3/mmc) and solid Br₂ (space group Cmce).", "Magnetism: no moments.", "r²SCAN had relaxed the crystal to 27.98 Å³ per atom.", "Band gap (HSEsol): 5.71 eV, direct, at Γ. On this structure r²SCAN's gap is 5.44 eV, and direct."]}, "run_times": {"this_calculation": ["r²SCAN single point, 3 runs (3 atoms): from 2 s (48 k-points) to 3 s (576 k-points) on 4 vCPUs (AMD EPYC), summing to 8 s.", "r²SCAN relaxation, 2 runs (3 atoms): 4 s (144 k-points, 6 steps) and 5 s (576 k-points, 3 steps) on 4 vCPUs (AMD EPYC).", "HSEsol relaxation (3 atoms, 48 k-points, 8 steps): 20 s on 16 vCPUs (AMD EPYC).", "r²SCAN single point with band energies, 2 runs (3 atoms, 144 k-points): 3 s (bands at 125 k-points) and 3 s (bands at 19 k-points) on 4 vCPUs (AMD EPYC).", "HSEsol single point with band energies (3 atoms, 75 k-points, bands at 1 k-point): 10 s on 16 vCPUs (Intel Xeon).", "Together these used 9.5 vCPU-minutes."]}}